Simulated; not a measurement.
{"formula": "Ti4GeSb2", "space_group": "I4/mcm", "property": "magnetic ground state among collinear orders", "method": {"name": "r²SCAN", "program": "dft", "known_error": "On metals with no moment on V to Ni or in an f shell in our tests, it told rightly whether a magnet has a net moment or is an antiferromagnet in 4 of 7, gave moments to 7 of 18 that have no magnetic order, and made weak magnets' moments several times too large. Its competing phases and elements may have used any of our builds. Put on one zero, their energies agreed within 0.13 meV per atom in nine of ten, but about one magnetic run in fifty ended in another state."}, "notes": ["The moments are spins alone, and a site's is that within a sphere whose radius is about 0.4 of its atom's shortest bond.", "The values with spin–orbit coupling rest on a further run, with no atom moved and the spins started along c. All the others leave it out."], "caution": "Some of these results are doubtful; see the notes after them.", "structure": {"cell": {"a": 10.334, "c": 4.987}, "sites": [["Ti", "16k", 0.0833, 0.2097, 0], ["Ge", "4a", 0, 0, 0.25], ["Sb", "8h", 0.1462, 0.6462, 0]], "relaxed_in": "r²SCAN", "starting_structure": "a calculated one, made by putting other elements into a structure from the Materials Project or the Crystallography Open Database and relaxing it with the learned potential PET-OMat"}, "values": {"magnetic_order": "antiferromagnetic", "kind_of_order_is_decided_in_this_method": false, "net_moment_μB_per_formula_unit": 0.0, "site_moments_μB": {"Ti": [0.4, -0.4, 0.34, -0.34]}, "with_spin_orbit": {"sizes_of_spin_moments_μB": {"Ti": 0.37}}, "without_it_on_the_same_k_points": {"sizes_of_spin_moments_μB": {"Ti": 0.37}}, "list_of_orders": [{"order": "the ground state's order (spins opposed in 1/6 of the Ti–Ti pairs at 3.03 Å, half at 3.10 Å and all at 4.33 Å)", "energy_meV_per_magnetic_atom": -3.7}, {"order": "spins opposed in none of the Ti–Ti pairs at 3.03 Å, 2/3 at 3.10 Å and all at 4.33 Å (0.4 μB on only 3/4 of the Ti)", "energy_meV_per_magnetic_atom": -3.2}, {"order": "spins opposed in 1/6 of the Ti–Ti pairs at 3.03 Å, half at 3.10 Å and half at 4.33 Å", "energy_meV_per_magnetic_atom": -2.3}, {"order": "spins opposed in all of the Ti–Ti pairs at 3.03 Å, none at 3.10 Å and all at 4.33 Å", "energy_meV_per_magnetic_atom": -1.9}, {"order": "parallel spins", "energy_meV_per_magnetic_atom": 0}]}, "ground_state": {"method": "r²SCAN", "program": "dft", "energy_above_hull_meV_per_atom": 39}, "notes_on_the_results": {"notes": ["By their coarse meshes of k-points, the list's energies can be several meV off.", "The magnetic order is undecided, since the lowest states are too close to rank with confidence. One of them has a net moment of 0.6 μB per formula unit, and the values are for another. Spins are opposed in 1/6 of the Ti–Ti pairs at 3.03 Å and in half at 3.10 Å. The spins form (110) layers 1.2 to 3.0 Å apart, two up and two down. DFT often gives a metal weak moments that the real one lacks, so this one's may not be real.", "This is the lowest state found from 33 collinear starts. The list's distances and energies, per Ti, are from rougher runs with fewer k-points, on the structure relaxed from parallel spins. With the two compared states relaxed and with the full k-points, this state lies 3.7 meV per Ti below parallel spins. The list leaves out further states, from −0.3 up."]}}